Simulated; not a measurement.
{"formula": "CaAu2In", "space_group": "P6_3/mmc", "property": "orbital make-up of the electronic states", "method": {"name": "r²SCAN, with Löwdin's projections of the states", "program": "our DFT code", "known_error": "In our tests on 61 crystals, our DFT code and VASP agreed within 0.05 eV on a centre and 1 point on a share nine times in ten, but another choice of orbitals often changes a share by 10 to 60% of itself, and typically moves a centre by 0.1 eV, or by 0.3 for an early metal's d and 0.7 for a metal's p."}, "notes": ["Our DFT code projects the states on free atoms' orbitals, made orthogonal by Löwdin's method, and our own script averages over energy, so counts and shares are approximate.", "A shell's centre is the mean energy of the middle 80% of its filled states, over all its element's atoms, and its marks are the means around their 10% and 90% points. Its count includes its share of the bonds, so a formally empty shell has one too.", "Energies are from the Fermi level, and states are counted down to −12 eV, or −17 for In 5s and In 5p. A shell may have gaps between its marks, so its centre is a mean and needn't be a level. Weight in a distant band can pull a mark far out, and the centre too.", "Densities of states are of both spins, and are converged to about 5%, except beside narrow peaks and in dips. Those at the Fermi level are averaged over about 0.1 eV, so beside a steep edge they take in its tail.", "The rest of the states lies in shells that aren't named, such as most elements' outer s, or in no orbital, as between the atoms. Most metals' empty p shells aren't projected on, so their neighbours' counts and shares take in part of that weight.", "The empty d shell of Ca is projected on for the shares, and not for the counts.", "The d shell of Ca is wide enough to take in part of the neighbours' states, so its weight at the Fermi level can be too high.", "These states are calculated without spin–orbit coupling, which would split Au 5d and In 5p."], "caution": "The crystal's structure or ground state is in some doubt; see the notes after the results.", "values": {"filled_shells": {"Au 5d": {"electrons_per_atom": 9.7, "centre_eV": -4.69, "lower_mark_eV": -5.7, "upper_mark_eV": -3.5}, "In 5s": {"electrons_per_atom": 1.5, "centre_eV": -5.62, "lower_mark_eV": -8.1, "upper_mark_eV": -1.4}, "In 5p": {"electrons_per_atom": 2.6, "centre_eV": -2.87, "lower_mark_eV": -6.1, "upper_mark_eV": -0.3}}, "states_at_the_fermi_level_per_eV_per_atom": 0.37, "mean_states_per_eV_per_atom_in_ranges_from_the_fermi_level": {"−1.5 to 0 eV": 0.37, "−0.3 to 0 eV": 0.46, "0 to 0.3 eV": 0.33, "0 to 1.5 eV": 0.39}, "shares_at_the_fermi_level_percent": {"In 5p": 44, "Ca 3d": 19, "Au 5d": 8, "In 5s": 4, "the rest": 25}, "states_at_the_fermi_level_per_eV_per_atom_of_its_element": {"Ca 3d": 0.29, "Au 5d": 0.058, "In 5s": 0.057, "In 5p": 0.66}}, "structure": {"cell": {"a": 4.73, "c": 9.171}, "sites": [["Ca", "2c", "1/3", "2/3", 0.25], ["Au", "4f", "1/3", "2/3", 0.5905], ["In", "2a", 0, 0, 0]], "relaxed_in": "r²SCAN", "starting_structure": "a calculated one from the Open Quantum Materials Database"}, "ground_state": {"method": "r²SCAN", "program": "our DFT code", "energy_above_hull_meV_per_atom": 1, "magnetic_order": "none"}, "notes_on_the_results": {"notes": ["Within 1.5 eV of the Fermi level the density of states, per eV and atom and averaged over about 0.1 eV, is highest (0.53) at +1.40 eV. Within 1.5 eV of the Fermi level it is lowest (0.27) at −1.40 eV.", "The remaining notes are on the crystal's structure and ground state.", "Learned potentials relaxed some other structures of this formula and put them higher, and DFT didn't calculate them, so one may still be lower."]}, "run_times": {"this_property": ["Our DFT code, r²SCAN single point with density of states, 2 runs (8 atoms, 324 k-points, 1,792-point k-mesh for the density of states): 34 to 41 s each on 4 vCPUs (AMD EPYC).", "Of these, the runs added for the analysis of the shells (methods run: r²SCAN) used 2.3 vCPU-minutes.", "Of these, the runs added for the analysis of the Fermi level (methods run: r²SCAN) used 2.7 vCPU-minutes.", "A calculation may also rest on runs that weren't added for it."]}}